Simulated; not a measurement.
{"formula": "C10H20Cl3NbO2", "space_group": "P-1", "property": "Bader charges", "method": {"name": "r²SCAN+rVV10, with Bader's analysis of the density", "program": "our DFT code", "known_error": "In our tests on over 100 crystals, our DFT code's and VASP's mean charges of an element differed by 0.01 e in the median, and by about 0.3 e at most, in perchlorates, where our DFT code's match a calculation with all the electrons."}, "notes": ["Sites are numbered by element in the order of the structure's list, and are given only where an element's atoms differ by 0.05 e or more.", "A Bader charge is not an oxidation state: in a salt it's usually smaller, and in an alloy it also counts how the atoms share the space.", "Our own script averages the atoms' charges, and gives any maximum of the density on a bond between two like atoms of a non-metal or metalloid to those atoms.", "The remaining notes are on the crystal's structure and ground state.", "In a crystal of molecules, the gap in r²SCAN+rVV10 was typically 35 to 45% narrower than by G₀W₀ in our tests."], "structure": {"cell": {"a": 6.917, "b": 7.214, "c": 15.047, "alpha": 80.56, "beta": 76.85, "gamma": 72.51}, "sites": [["Nb", "2i", 0.0037, 0.231, 0.2161], ["H", "2i", 0.0062, 0.5737, 0.5771], ["H", "2i", 0.0572, 0.0388, 0.9285], ["H", "2i", 0.0894, 0.7505, 0.3419], ["H", "2i", 0.1716, 0.1174, 0.5174], ["H", "2i", 0.1484, 0.3782, 0.9367], ["H", "2i", 0.2328, 0.4249, 0.3539], ["H", "2i", 0.1828, 0.8121, 0.4871], ["H", "2i", 0.2519, 0.0536, 0.6565], ["H", "2i", 0.2602, 0.3224, 0.5201], ["H", "2i", 0.2782, 0.2163, 0.7283], ["H", "2i", 0.3058, 0.0723, 0.8788], ["H", "2i", 0.3059, 0.4374, 0.9998], ["H", "2i", 0.3291, 0.7589, 0.9833], ["H", "2i", 0.3301, 0.7586, 0.281], ["H", "2i", 0.4107, 0.138, 0.4498], ["H", "2i", 0.3561, 0.6007, 0.4401], ["H", "2i", 0.4007, 0.3994, 0.8807], ["H", "2i", 0.4518, 0.9739, 0.7218], ["H", "2i", 0.4549, 0.7185, 0.8677], ["H", "2i", 0.428, 0.8195, 0.4238], ["C", "2i", 0.112, 0.2069, 0.3353], ["C", "2i", 0.1449, 0.3285, 0.397], ["C", "2i", 0.1346, 0.0305, 0.3148], ["C", "2i", 0.2031, 0.9814, 0.883], ["C", "2i", 0.2527, 0.2199, 0.4758], ["C", "2i", 0.2129, 0.8182, 0.3394], ["C", "2i", 0.2644, 0.4541, 0.9327], ["C", "2i", 0.2941, 0.0643, 0.7203], ["C", "2i", 0.306, 0.7729, 0.9127], ["C", "2i", 0.2992, 0.7593, 0.4278], ["O", "2i", 0.1531, -0.0082, 0.7936], ["O", "2i", 0.1714, 0.6578, 0.9082], ["Cl", "2i", 0.1319, 0.5146, 0.1745], ["Cl", "2i", 0.2753, 0.0518, 0.1034], ["Cl", "2i", 0.3325, 0.6057, 0.7029]], "relaxed_in": "r²SCAN+rVV10", "starting_structure": "a measured one from the Crystallography Open Database"}, "values": {"mean_charges_e": {"Nb": 2.22, "H": 0.05, "C": 0.11, "O": -1.14, "Cl": -0.64}, "charges_of_unlike_sites_e": {"H1": 0.03, "H2": 0.07, "H3": 0.03, "H4": 0.0, "H5": 0.07, "H6": 0.06, "H7": 0.01, "H8": 0.06, "H9": 0.0, "H10": 0.07, "H11": 0.09, "H12": 0.06, "H13": 0.07, "H14": 0.06, "H15": 0.01, "H16": 0.02, "H17": 0.05, "H18": 0.06, "H19": 0.07, "H20": 0.0, "C1": -0.36, "C2": 0.05, "C3": -0.36, "C4": 0.42, "C5": -0.01, "C6": 0.05, "C7": 0.4, "C8": 0.41, "C9": 0.44, "C10": -0.01}, "mean_basin_volumes_Å3": {"Nb": 11.2, "H": 6.3, "C": 9.2, "O": 11.1, "Cl": 31.7}}, "ground_state": {"method": "r²SCAN+rVV10", "program": "our DFT code", "energy_above_hull_meV_per_atom": 153, "magnetic_order": "none"}, "run_times": {"this_property": ["Our DFT code, r²SCAN+rVV10 single point with Bader charges (72 atoms, 60 k-points): 55 s on 16 vCPUs (Intel Xeon)."]}}